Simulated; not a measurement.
{"formula": "BaSrBiSbO6", "space_group": "P-1", "property": "band gap under pressure", "method": {"name": "r²SCAN, from cells of slightly less and more volume with the shape and atoms relaxed, at 0 K", "program": "dft", "known_error": "In our tests of r²SCAN on nine mostly stiff crystals without moments, the gap's dE/d ln V was on average 1.0 eV from the measured one and its dE/dP 7 meV per GPa, though a soft crystal's error per GPa can be many times that."}, "notes": ["The slopes leave out spin–orbit coupling, which can change them.", "The remaining notes are on the crystal's structure and ground state.", "With spin–orbit coupling a gap in r²SCAN is usually too narrow, so it needn't be nearer the real one than the gap without."], "caution": "Some of these results are doubtful; see the notes after them.", "structure": {"cell": {"a": 5.999, "b": 6.007, "c": 8.468, "alpha": 89.58, "beta": 89.41, "gamma": 89.85}, "sites": [["Ba", "2i", 0.0041, 0.5198, 0.2505], ["Sr", "2i", 0.4905, 0.0302, 0.2476], ["Bi", "1a", 0, 0, 0], ["Bi", "1h", 0.5, 0.5, 0.5], ["Sb", "1b", 0, 0, 0.5], ["Sb", "1e", 0.5, 0.5, 0], ["O", "2i", 0.0861, 0.9965, 0.7289], ["O", "2i", 0.2075, 0.2542, 0.462], ["O", "2i", 0.2378, 0.299, 0.0275], ["O", "2i", 0.2557, 0.7955, 0.4502], ["O", "2i", 0.3098, 0.7691, 0.0454], ["O", "2i", 0.439, 0.5389, 0.77]], "relaxed_in": "r²SCAN", "starting_structure": "a calculated one from the Alexandria database"}, "values": {"gap_slope_with_pressure_meV_per_GPa": 16.6, "gap_slope_with_log_volume_eV": -2.2, "least_direct_gap_slope_with_log_volume_eV": null, "hydrostatic_bulk_modulus_GPa": 133}, "ground_state": {"method": "r²SCAN", "program": "dft", "energy_above_hull_meV_per_atom": 19, "band_gap_eV": 2.35, "band_gap_with_spin_orbit_eV": 2.03, "magnetic_order": "none"}, "notes_on_the_results": {"notes": ["With 2% less and more volume (steps of 0.02 in ln V), and the shape and atoms relaxed, the pressure changes by +2.77 and −2.53 GPa, which is a bulk modulus of 133 GPa. Each 1% of volume changes a by 0.29%, b by 0.36% and c by 0.35%, and the angles too.", "The r²SCAN gap changes by +43 meV when squeezed and by −45 meV when stretched, so dE/d ln V is −2.20 eV and dE/dP is 16.6 meV per GPa.", "The least direct gap changes by +65 meV when squeezed and by −74 meV when stretched. Those make no single slope. The squeezed side alone gives a dE/d ln V of −3.27 eV and the stretched side −3.70, and neither counts as a result.", "The remaining notes are on the crystal's structure and ground state.", "Without spin–orbit coupling, a wide gap in r²SCAN of an oxide of Bi is typically within about 10% of the measured edge of absorption."]}, "run_times": {"this_property": ["r²SCAN relaxation in a fixed cell, 11 runs (20 atoms, 120 k-points): from 24 s (3 steps) to 86 s (5 steps) on 16 vCPUs, summing to 6.5 min.", "r²SCAN single point with band energies, 3 runs (20 atoms, 36 k-points, bands at 38 k-points): 8 to 9 s each on 16 vCPUs (AMD EPYC), summing to 26 s.", "Together these used 1.8 vCPU-hours."]}}